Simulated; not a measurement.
{"formula": "SrZn2Ge2", "space_group": "I4/mmm", "property": "pair of antisites", "of": {"defect": "Ge and Zn on each other's sites", "charge": 0}, "method": {"name": "r²SCAN supercell, relaxed in a fixed cell", "program": "dft", "known_error": "It wasn't checked against measurement; in our tests larger cells changed it by up to 0.52 eV, and may change it by more where the two atoms aren't neighbours or leave their sites."}, "notes": ["Two nearby atoms of unlike elements, from among Ge, Sr and Zn, were exchanged in a supercell of 50 atoms that repeats every 9.8 Å, and all atoms were relaxed in the fixed cell."], "structure": {"cell": {"a": 4.394, "c": 10.498}, "sites": [["Sr", "2a", 0, 0, 0], ["Zn", "4d", 0, 0.5, 0.25], ["Ge", "4e", 0, 0, 0.3794]], "relaxed_in": "r²SCAN", "starting_structure": "a calculated one from the Materials Project"}, "values": {"energy_to_exchange_two_nearby_atoms_eV": 0.78}, "ground_state": {"method": "r²SCAN", "program": "dft", "energy_above_hull_meV_per_atom": 0, "magnetic_order": "none"}, "notes_on_the_results": {"notes": ["The cheapest pair that stays exchanged is Ge–Zn (2.58 Å), whose exchange takes 0.78 eV.", "The mean distance to the atoms that were nearest to each site goes from 2.57 to 2.53 Å with Zn on Ge's site (2 Ge and 3 Zn) and from 2.58 to 2.63 Å with Ge on Zn's site (1 Zn and 3 Ge).", "The swap is set against the supercell relaxed without it, which lies 0.08 eV under the undistorted crystal. A learned potential (PET-OMat) finds the crystal itself ready to distort, as DFT does, so DFT started from the undistorted crystal. Other minima weren't looked for, and one may be lower. Also relaxed: Sr–Zn (5.57 Å), 2.87 eV higher; Ge–Sr (3.98 Å), 4.90 eV higher. Part of that comparison is only on the relaxation's coarser k-points. Sr–Zn (3.42 Å) and Ge–Sr (3.35 Å) don't count, since on relaxing one of the two atoms goes back to its own site."]}, "run_times": {"this_property": ["The learned potential PET-OMat, relaxations of a supercell with an antisite pair, 2 runs (50 atoms): 34 s (2 defect positions) and 44 s (3 defect positions) on 16 vCPUs (AMD EPYC).", "r²SCAN relaxation in a fixed cell, 7 runs (50 atoms, 18 k-points): from 49 s (5 steps) to 3.3 min (25 steps) on 16 vCPUs (AMD EPYC), summing to 14 min.", "r²SCAN single point, 5 runs: from 18 s (5 atoms, 1,500 k-points) to 3.9 min (50 atoms, 150 k-points) on 16 vCPUs (AMD EPYC), summing to 15 min.", "r²SCAN single point (5 atoms, 180 k-points): 11 s on 4 vCPUs (AMD EPYC).", "Together these used 8.1 vCPU-hours.", "Its runs, timed or not, include those on the perfect crystal."]}}